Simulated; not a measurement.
{"formula": "Rb2KIrH6", "space_group": "Fm-3m", "property": "band gap", "method": {"name": "HSE06, without phonons or spin–orbit coupling, but for the values that name the coupling", "program": "dft", "known_error": "In our tests on nine compounds of Pd, Pt or Ir without moments, none an oxide, fluoride or chloride, HSE06 missed the measured gap by 0.3 eV on average, either way."}, "notes": ["If this gap lies between the filled and the empty d levels of Ir, excitations within that shell can absorb light far below it.", "The change that spin–orbit coupling makes to the gap is from HSE06 made self-consistent with it."], "values": {"band_gap_eV": 4.38, "gap_type": "indirect, but nearly direct", "valence_top_at": "Γ", "conduction_bottom_at": "X", "least_direct_gap_eV": 4.4, "least_direct_gap_at": "X", "band_gap_with_spin_orbit_eV": 3.98, "gap_type_with_spin_orbit": "indirect", "least_direct_gap_with_spin_orbit_eV": 4.04}, "structure": {"cell": {"a": 8.547}, "sites": [["Rb", "8c", 0.25, 0.25, 0.25], ["K", "4a", 0, 0, 0], ["Ir", "4b", 0.5, 0.5, 0.5], ["H", "24e", 0.3036, 0, 0]], "relaxed_in": "r²SCAN", "starting_structure": "a calculated one from the Alexandria database"}, "ground_state": {"method": "r²SCAN", "program": "dft", "energy_above_hull_meV_per_atom": 0, "band_gap_eV": 3.43, "band_gap_with_spin_orbit_eV": 3.06, "magnetic_order": "none"}, "run_times": {"this_property": ["HSE06 single point with band energies, 2 runs (10 atoms, 3×3×3 k-mesh): 5 s (bands at 1 k-point) and 6 s (bands at 3 k-points) on 16 vCPUs (AMD EPYC).", "HSE06+SOC single point with band energies (10 atoms, 3×3×3 k-mesh, bands at 1 k-point): 18 s on 16 vCPUs (AMD EPYC).", "Together these used 7.7 vCPU-minutes."]}}